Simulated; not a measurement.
{"formula": "Hf6RuZn", "space_group": "I4/mmm", "property": "optical response and colour of a metal", "method": {"name": "r²SCAN", "program": "dft", "known_error": "In our tests on 21 metals, its reflectance near 633 nm missed the measured one by 4 percentage points in the median, but by 19 to 28 in copper, TiN and AuAl₂, and in an earlier test by 38 in VN."}, "notes": ["The spectrum is that of independent particles, without local fields or spin–orbit coupling. The free electrons' damping isn't calculated, but taken as 0.1 eV. The transitions between bands are smeared by 0.1 eV, and their lifetimes, which would smooth peaks and dips, are left out.", "A reflectance is a flat surface's at normal incidence, and the colour is that of its mirror reflection in daylight. They and ε are means over polarisations. The film is free-standing and has that mean ε, and the sunlight is AM1.5G. The sphere is far smaller than the wavelength, and a value for a range is a mean over photon energy.", "The lowest plasmon is taken as the first energy at which ε₁ rises through zero with an ε₂ under 2, or under 5 if that zero is sharp. The strongest peak of energy loss can lie far higher. Over 8 eV ε₁ often grazes zero, so the plasmon can be many eV wide, and another zero could have counted. Its energy hasn't been tested against measurement."], "structure": {"cell": {"a": 4.558, "c": 15.192}, "sites": [["Hf", "4e", 0, 0, 0.2507], ["Hf", "8g", 0, 0.5, 0.1105], ["Ru", "2a", 0, 0, 0], ["Zn", "2b", 0, 0, 0.5]], "relaxed_in": "r²SCAN", "starting_structure": "a calculated one from the Alexandria database"}, "values": {"unscreened_plasma_energy_of_free_electrons_eV": 3.02, "least_unscreened_plasma_energy_over_polarisations_eV": 2.93, "polarisation_of_plasmon_and_onset": "none, as they are those of the mean ε", "lowest_plasmon_eV": 17.13, "interband_onset_eV": null, "reflectance_percent": {"450 nm": 52, "550 nm": 56, "633 nm": 58, "650 nm": 57}, "permittivity_at_633_nm": {"ε1": -0.44, "ε2": 25}, "interband_ε2": {"0.5 eV": 85, "0.75 eV": 64, "1 eV": 48, "1.25 eV": 33, "1.5 eV": 25, "2 eV": 25, "3 eV": 13, "5 eV": 8.8}, "plasmonic_quality_−ε1/ε2_at_633_nm": 0.02, "colour_CIELAB": {"L*": 80, "a*": 1, "b*": 4, "C*": 4}, "sunlight_absorbed_by_an_opaque_piece_percent": 40, "daylight_through_a_10_nm_film_percent": 21, "width_of_hyperbolic_range_eV": 0.0, "absorption_of_a_small_sphere_in_water_um2_per_um3": {"400 to 700 nm": 15, "700 to 1350 nm": 4.8}, "mean_interband_ε2_from_800_to_2500_nm": 49}, "ground_state": {"method": "r²SCAN", "program": "dft", "energy_above_hull_meV_per_atom": 72, "magnetic_order": "none"}, "notes_on_the_results": {"notes": ["The free electrons' plasma energy is 3.02 eV (3.1 across c and 2.9 along c). The mean ε₁ first rises through zero at 1.63 eV, but with an ε₂ of 24 that is too damped to count as a plasmon. The lowest zero that is sharp, or has little loss, is the plasmon at 17.13 eV.", "The mean ε₂ of the transitions between bands is already over 1 at 0.3 eV, the lowest energy that is looked at, so no onset is given. A clear window, in which it stays under 1 just above the plasmon, is looked for only where the plasmon lies under 5 eV.", "At 633 nm, depending on the polarisation, it reflects 59% across c and 56% along c, a contrast of 3 points.", "The absorption of a small sphere of it in water has no strong, clear peak between 0.5 and 5 eV, but rises to 58 μm² per μm³ by 5 eV. The sphere's plasmon needs ε₁ near −3.5 and a small ε₂.", "From 3.28 eV to 3.77 eV, ε₁ is negative for one polarisation and positive for another, and that is the widest of several such stretches. But to count as hyperbolic it has to be larger in size than ε₂ in both, and no such range is 0.05 eV wide. Within that stretch it comes nearest at 3.60 eV, where ε is 2.5 + 14i across c and −0.60 + 12i along c."]}, "run_times": {"this_property": ["r²SCAN single point with independent-particle optics (8 atoms, 400 k-points, 200-point k-mesh for the optics, 174 bands, k·p interpolation between the k-points): 1.8 min on 4 vCPUs (Intel Xeon)."]}}